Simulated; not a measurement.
{"conductor": "Mo (bcc)", "grain_boundary": "asymmetric 35.4° boundary (1 -4 1)/(-11 -4 5) (Σ27)", "guest": "O", "series": ["O at the asymmetric 35.4° boundary (1 -4 1)/(-11 -4 5) (Σ27) of Mo (bcc)", "1.58 guests per nm² at the asymmetric 35.4° boundary (1 -4 1)/(-11 -4 5) (Σ27) of Mo (bcc)"], "method_of_the_energies": "Plane-wave PAW DFT in our DFT code, at 0 K, without vibrations or spin–orbit coupling. The periodic cell has 254 atoms, and two boundaries about 16 Å apart, which an inversion makes alike. r²SCAN relaxed its atoms (to 0.015 eV/Å, on a coarser mesh, and without the program's test for saddles) and its third vector. The energies are single points on a mesh of 16 k-points in the whole zone, in a single layer along the normal, with a Gaussian smearing of 0.15 eV extrapolated to none, and with the search for lower electronic states on. Those in PBEsol and RPBE are on r²SCAN's structures, scaled evenly to each method's own bulk volume. The plane waves fade out smoothly around 540 eV in r²SCAN, 510 eV in PBEsol and 510 eV in RPBE. The segregation energy is the mean cost of moving a guest to the boundary from the perfect crystal, so a negative one favours the boundary. In the perfect crystal the guest has the lowest of 3 forms that r²SCAN relaxed, in holes that a learned potential proposed or in an atom's place. That cell is fixed, and has 144 sites and 64 k-points. Any of the host's atoms that are gained or lost count at the bulk's energy. The clean boundary has the same cutoffs and k-points.", "method_of_the_resistance": "Landauer transmission at zero bias between two semi-infinite perfect crystals, from plane-wave PAW DFT in our DFT code, in r²SCAN, PBEsol and LAK (the meta-GGA of Lebeda, Aschebrock and Kümmel), all on one structure. The junction's potential comes from a slab of 369 atoms, with about 15 Å or more of each crystal, k-points that span 38 Å or more, a Gaussian smearing of 0.1 eV and no search for lower electronic states. Each crystal's potential comes from a bulk run of its own. The plane waves fade out smoothly around 540 eV in r²SCAN, 510 eV in PBEsol and 570 eV in LAK. The conductance per area, G, is averaged over the electrons' energies at 300 K, with the atoms at rest, and is summed over 42 inequivalent k-points in r²SCAN, on a fixed mesh of 10×8. With G₁ and G₂ the perfect crystals' ballistic conductances, the specific resistance is 1/G − (1/G₁ + 1/G₂)/2, a formula that takes the arriving electrons' directions to be randomised. 1 fΩ m² is 10⁻¹⁵ Ω m². The junction is one boundary of the periodic cell, cut midway to the next on each side, and not relaxed again. The program's second, refined self-consistent run was left out.", "structure_found_by": "The clean boundary is the lowest that r²SCAN relaxed after a search on learned potentials. Each of its repeats was given 2 guests. 2 independent searches, and one more from their best, made 2,381 trials on the learned PET-MAD-XS, many with annealing, that varied the guests' places and the host's atoms. The learned PET-MAD ranked the best, and another learned potential annealed the lowest again. r²SCAN relaxed 9 candidates, and this is the lowest that ended soundly, as the relaxation's mesh ranked them. No larger repeat was tried, and the search kept the boundary to a layer about 10 Å thick. The host could rebuild, so the added resistance includes any change of the host's own form, and the segregation energy any gain that the clean boundary's search had missed.", "tests": "For three lone O and C atoms at such boundaries in Ru and Cu, finer meshes at the boundary changed the segregation energy by at most 0.025 eV (2.5%). A finer sum over k-points, with 15 Å of each crystal in place of 11, changed the added resistance by at most 3% of itself. Thicker grains weren't tested with a guest. Without one, grains about 1.7 times as thick changed the resistance by 7% in MoSi2, by 4% in Cu and by under 2% in seven other conductors. On 15 ordered grain boundaries in 11 conductors, 25 Å of each crystal in the slab changed the resistance by at most 0.5%. As a second code, SIESTA with TBtrans repeated 21 of our smaller general boundaries and faults in PBEsol, on the same structures and by the same formula. Of those, 9 had guests, and all were drawn at random. Our DFT code's whole resistance differed from SIESTA's by a median 0.9%, and by at most 19%.", "lab_check": "We found no usable measurement of what a known amount of an impurity adds to a boundary's resistance. On elemental metals' clean boundaries this method missed its lab check, as in earlier studies, since real polycrystals resisted up to several times as much. These energies haven't been compared with measurements.", "geometry": {"chosen": "At random, from the boundaries with unlike planes on the two sides that fit a small periodic cell, are turned by over 15° and lie over 10° from a symmetric one, leaving out those near Σ3 to Σ11. It stands for a general boundary, but isn't a draw from a real film's.", "lower grain": {"plane": "(1 -4 1)", "along_x": "[-1 -1 -3]"}, "upper grain": {"plane": "(-11 -4 5)", "along_x": "[-1 -1 -3]"}, "disorientation_deg": 35.4, "that_smallest_equivalent_rotation's_axis_from_the_boundary's_normal_deg": 18, "sigma": 27, "largest_strain_of_either_grain_in_the_plane_percent": 0.0, "r²SCAN_lattice_constants_A": [3.151, 3.151, 3.151]}, "doubts": ["Some of these results are doubtful; see the notes after them."], "guests_per_nm2": 1.58, "segregation_energy_eV": {"r²SCAN": -2.63, "PBEsol": -2.6, "RPBE": -2.55}, "resistance": {"r²SCAN": {"specific_resistance_fOhm_m2": 1.05, "conductance_per_fOhm_m2": 0.5338, "perfect_crystal's_ballistic_conductance_per_fOhm_m2": {"lower grain": 1.23, "upper grain": 1.21}, "percent_of_channels_reflected": {"lower grain": 56.6, "upper grain": 55.9}, "percent_that_must_reflect_for_want_of_a_channel_at_the_same_wavevector_of_this_cell": {"lower grain": 3.0, "upper grain": 2.0}, "change_in_the_resistance_on_every_other_k_point_percent": 0.0}, "PBEsol": {"specific_resistance_fOhm_m2": 1.01, "conductance_per_fOhm_m2": 0.5538, "perfect_crystal's_ballistic_conductance_per_fOhm_m2": {"lower grain": 1.27, "upper grain": 1.25}, "percent_of_channels_reflected": {"lower grain": 56.3, "upper grain": 55.7}, "percent_that_must_reflect_for_want_of_a_channel_at_the_same_wavevector_of_this_cell": {"lower grain": 3.0, "upper grain": 2.0}, "change_in_the_resistance_on_every_other_k_point_percent": 0.6}, "LAK": {"specific_resistance_fOhm_m2": 1.1, "conductance_per_fOhm_m2": 0.5116, "perfect_crystal's_ballistic_conductance_per_fOhm_m2": {"lower grain": 1.19, "upper grain": 1.16}, "percent_of_channels_reflected": {"lower grain": 56.9, "upper grain": 56.1}, "percent_that_must_reflect_for_want_of_a_channel_at_the_same_wavevector_of_this_cell": {"lower grain": 4.0, "upper grain": 2.0}, "change_in_the_resistance_on_every_other_k_point_percent": -0.2}}, "its_range_across_methods_as_percent_of_their_mean": 8.7, "resistivity_that_one_such_boundary_across_a_line_every_10_nm_would_add_uOhm_cm": {"r²SCAN": 10.5, "PBEsol": 10.1, "LAK": 11.0}, "the_clean_boundary": {"r²SCAN_energy_J_m2": 2.17, "specific_resistance_fOhm_m2": {"r²SCAN": 0.944, "PBEsol": 0.908, "LAK": 0.996}}, "added_resistance": {"fOhm_m2": {"r²SCAN": 0.109, "PBEsol": 0.103, "LAK": 0.108}, "as_percent_of_the_clean": {"r²SCAN": 11.5, "PBEsol": 11.4, "LAK": 10.8}, "agreement": "Every method has the resistance rise.", "fOhm_m2_on_every_other_k_point": {"r²SCAN": 0.11, "PBEsol": 0.108, "LAK": 0.111}}, "the_boundary": {"about": "In r²SCAN, against the perfect crystal with as many atoms. An atom is disturbed if its dozen or so nearest neighbours lie, as a root mean square, over 0.27 Å from their places on either side. Those counts, the distances and the holes are of the host's atoms alone. A guest's neighbours reach to 1.25 times its shortest bond to another element, allowing for the atoms' sizes.", "guests": [{"height_over_the_boundary's_plane_A": -0.6, "neighbours_A": [["Mo", 2.03], ["Mo", 2.03], ["Mo", 2.06], ["Mo", 2.08]], "Voronoi_volume_A3": 12.0, "Bader_charge_e": -1.2}, {"height_over_the_boundary's_plane_A": -0.7, "neighbours_A": [["Mo", 2.03], ["Mo", 2.05], ["Mo", 2.09], ["Mo", 2.1]], "Voronoi_volume_A3": 12.4, "Bader_charge_e": -1.19}], "the_guest_in_the_bulk": {"sort": "an added atom", "neighbours_A": [["Mo", 1.94], ["Mo", 1.94], ["Mo", 2.12], ["Mo", 2.2], ["Mo", 2.28], ["Mo", 2.42]], "Voronoi_volume_A3": 9.8, "Bader_charge_e": -1.28}, "host's_atoms_gained_by_each_repeat": 1, "with_the_guests": {"repeat's_area_A2": 126.3, "excess_volume_A3_per_A2": 0.31, "disturbed_atoms_per_nm2": 30.9, "thickness_of_their_layer_A": 6.3, "change_in_pairs_within_3.8_A_per_nm2": {"Mo–Mo": -7.9}, "shortest_distances_A": {"Mo–Mo": {"here": 2.48, "in_the_bulk": 2.73}}, "roomiest_hole's_distance_to_its_atoms_A": {"here": 2.38, "in_the_bulk": 1.76}}, "clean": {"repeat's_area_A2": 126.3, "excess_volume_A3_per_A2": 0.23, "disturbed_atoms_per_nm2": 28.5, "thickness_of_their_layer_A": 4.8, "change_in_pairs_within_3.8_A_per_nm2": {"Mo–Mo": -9.5}, "shortest_distances_A": {"Mo–Mo": {"here": 2.41, "in_the_bulk": 2.73}}, "roomiest_hole's_distance_to_its_atoms_A": {"here": 2.3, "in_the_bulk": 1.76}}}, "structure": {"repeat_in_the_plane_A": [[10.4499, 0.0, 0.0], [0.475, 12.0915, 0.0]], "lower_crystal": {"fills_the_heights_below_A": 0.0, "vectors_A": [[-1.9, -4.0305, 0.0], [5.225, 0.0, 0.0], [-2.85, -1.1196, 0.7426]], "atoms_A": [["Mo", 2.612, 8.621, -0.371]]}, "atoms_between_A": [["Mo", 8.316, 3.469, 0.322], ["Mo", 3.095, 3.47, 0.331], ["Mo", 6.886, 11.531, 0.379], ["Mo", 1.666, 11.531, 0.384], ["Mo", 10.205, 7.503, 0.397], ["Mo", 4.983, 7.503, 0.408], ["Mo", 0.243, 2.348, 1.083], ["Mo", 5.471, 2.347, 1.089], ["Mo", 7.346, 6.388, 1.113], ["Mo", 2.144, 6.384, 1.144], ["Mo", 9.258, 10.404, 1.165], ["Mo", 4.036, 10.403, 1.171], ["Mo", 9.728, 5.264, 1.799], ["Mo", 7.835, 1.22, 1.821], ["Mo", 2.614, 1.221, 1.825], ["Mo", 4.499, 5.275, 1.848], ["Mo", 6.395, 9.294, 1.906], ["Mo", 1.182, 9.29, 1.918], ["Mo", 6.872, 4.151, 2.519], ["Mo", 1.665, 4.147, 2.525], ["Mo", 10.208, 0.106, 2.605], ["Mo", 4.98, 0.099, 2.617], ["Mo", 8.761, 8.184, 2.638], ["Mo", 3.539, 8.173, 2.67], ["Mo", 4.058, 3.023, 3.259], ["Mo", 9.287, 3.04, 3.26], ["Mo", 0.678, 7.057, 3.318], ["Mo", 5.889, 7.078, 3.368], ["Mo", 7.82, 11.08, 3.377], ["Mo", 2.6, 11.065, 3.386], ["Mo", 8.237, 5.971, 4.02], ["Mo", 1.233, 1.884, 4.033], ["Mo", 6.474, 1.907, 4.055], ["Mo", 10.189, 9.951, 4.147], ["Mo", 3.05, 5.992, 4.158], ["Mo", 4.973, 9.94, 4.174], ["Mo", 10.628, 4.885, 4.728], ["Mo", 5.397, 4.873, 4.775], ["Mo", 8.811, 0.78, 4.791], ["Mo", 3.575, 0.779, 4.8], ["Mo", 7.317, 8.816, 4.921], ["Mo", 2.065, 8.781, 4.974], ["Mo", 2.69, 3.737, 5.316], ["Mo", 7.935, 3.779, 5.332], ["Mo", 1.203, 11.747, 5.583], ["Mo", 6.44, 11.764, 5.596], ["Mo", 9.641, 7.637, 5.688], ["Mo", 4.435, 7.719, 5.726], ["Mo", 5.087, 2.53, 6.12], ["Mo", 10.353, 2.521, 6.133], ["Mo", 6.724, 6.613, 6.302], ["Mo", 8.694, 10.525, 6.309], ["Mo", 3.46, 10.532, 6.317], ["O", 10.279, 5.827, 6.516], ["O", 1.045, 8.01, 6.546], ["Mo", 7.839, 1.982, 7.218], ["Mo", 1.398, 4.769, 7.244], ["Mo", 2.571, 2.12, 7.251], ["Mo", 6.017, 9.659, 7.369], ["Mo", 6.606, 4.363, 7.376], ["Mo", 0.817, 9.752, 7.561], ["Mo", 4.325, 0.106, 7.636], ["Mo", 9.587, 0.121, 7.657], ["Mo", 3.856, 5.137, 7.769], ["Mo", 2.548, 7.428, 7.828], ["Mo", 8.032, 7.991, 7.9], ["Mo", 9.073, 5.136, 8.094], ["Mo", 10.403, 2.849, 8.661], ["Mo", 5.148, 2.731, 8.702], ["Mo", 6.654, 0.363, 8.713], ["Mo", 1.448, 0.402, 8.733], ["Mo", 3.36, 10.22, 8.981], ["Mo", 4.867, 7.904, 8.987], ["Mo", 8.623, 10.311, 9.069], ["Mo", 10.141, 7.947, 9.317], ["Mo", 6.279, 5.702, 9.487], ["Mo", 1.048, 5.675, 9.581], ["Mo", 2.397, 3.329, 9.713], ["Mo", 7.643, 3.26, 9.792], ["Mo", 3.784, 0.994, 10.037], ["Mo", 9.024, 1.01, 10.048], ["Mo", 5.735, 10.75, 10.179], ["Mo", 0.553, 10.788, 10.232], ["Mo", 1.996, 8.474, 10.405], ["Mo", 7.162, 8.502, 10.415], ["Mo", 3.423, 6.17, 10.617], ["Mo", 8.618, 6.179, 10.629], ["Mo", 4.779, 3.885, 10.957], ["Mo", 10.001, 3.874, 10.99], ["Mo", 0.973, 1.522, 11.242], ["Mo", 6.196, 1.501, 11.249], ["Mo", 2.889, 11.292, 11.459], ["Mo", 8.108, 11.308, 11.482], ["Mo", 4.333, 8.977, 11.651], ["Mo", 9.57, 8.984, 11.689], ["Mo", 5.761, 6.705, 11.891], ["Mo", 0.557, 6.69, 11.971], ["Mo", 7.164, 4.375, 12.195], ["Mo", 1.955, 4.369, 12.203], ["Mo", 3.354, 2.059, 12.455], ["Mo", 8.585, 2.053, 12.477], ["Mo", 5.258, 11.812, 12.7], ["Mo", 10.494, 11.816, 12.711], ["Mo", 6.703, 9.517, 12.921], ["Mo", 1.489, 9.516, 12.938], ["Mo", 2.908, 7.21, 13.155], ["Mo", 8.122, 7.211, 13.16], ["Mo", 4.315, 4.913, 13.412], ["Mo", 9.541, 4.913, 13.422], ["Mo", 5.729, 2.586, 13.674], ["Mo", 0.512, 2.586, 13.686], ["Mo", 1.944, 0.265, 13.936], ["Mo", 7.166, 0.265, 13.939], ["Mo", 3.852, 10.034, 14.166], ["Mo", 9.075, 10.039, 14.179], ["Mo", 5.274, 7.73, 14.403], ["Mo", 10.502, 7.732, 14.425], ["Mo", 6.691, 5.427, 14.656], ["Mo", 1.473, 5.42, 14.675], ["Mo", 2.894, 3.107, 14.921], ["Mo", 8.114, 3.114, 14.921], ["Mo", 4.317, 0.785, 15.162], ["Mo", 9.547, 0.786, 15.178], ["Mo", 6.223, 10.556, 15.414], ["Mo", 1.008, 10.559, 15.423], ["Mo", 7.645, 8.248, 15.655], ["Mo", 2.425, 8.248, 15.668]], "upper_crystal": {"fills_the_heights_above_A": 15.783, "vectors_A": [[-5.225, 0.0, 0.0], [-0.475, -12.0915, 0.0], [1.425, -2.3138, 0.2475]], "atoms_A": [["Mo", 2.421, 8.254, 15.66]]}}, "notes_on_the_results": {"doubts": ["The host has changed its form, which the added resistance includes. With the guests taken out again, r²SCAN relaxes it to 0.62 eV a repeat above the clean form, where it has 0.967 fΩ m² against the clean form's 0.944."]}, "run_times": ["search for the boundary's low forms, on the learned potentials PET-MAD-XS and PET-MAD, 3 runs: 4,112 to 4,143 s each on 32 vCPUs (AMD EPYC, Intel Xeon).", "anneals by molecular dynamics, and relaxations with a learned potential, and not DFT (254 atoms): 371 s on one shared H100.", "r²SCAN relaxation of a form of the boundary, in our DFT code, 9 runs (252 to 254 atoms): 18 to 30 s each on one H100.", "r²SCAN single points of the grains' perfect crystals, in our DFT code, 2 runs (1 atoms): 8 to 16 s each on one H200.", "r²SCAN relaxation of the clean boundary, in our DFT code (248 atoms): 13 s on one H200.", "relaxations of the guest in the perfect crystal's holes, on the learned potential PET-MAD (145 atoms): 72 s on 32 vCPUs (AMD EPYC).", "r²SCAN relaxation of the guest in the perfect crystal, in our DFT code, 3 runs (144 to 145 atoms): 22 to 33 s each on one H200.", "r²SCAN single point of the perfect supercell, in our DFT code, 2 runs (144 atoms): 8 to 79 s each on one H200.", "r²SCAN single point of the guest in the perfect crystal, in our DFT code (145 atoms): 90 s on one H200.", "PBEsol relaxation of the bulk, in our DFT code (1 atoms): 7 s on 16 vCPUs (AMD EPYC).", "PBEsol single point of the guest in the perfect crystal, in our DFT code (145 atoms): 57 s on one H200.", "PBEsol single point of the perfect supercell, in our DFT code (144 atoms): 38 s on one H200.", "RPBE relaxation of the bulk, in our DFT code (1 atoms): 9 s on 16 vCPUs (AMD EPYC).", "RPBE single point of the guest in the perfect crystal, in our DFT code (145 atoms): 58 s on one H200.", "RPBE single point of the perfect supercell, in our DFT code (144 atoms): 38 s on one H200.", "r²SCAN single point of the bicrystal with its guests, in our DFT code (254 atoms): 199 s on one H100.", "PBEsol single point of the bicrystal with its guests, in our DFT code (254 atoms): 99 s on one H100.", "PBEsol single points of the grains' perfect crystals, in our DFT code (1 atoms): 12 s on one H200.", "RPBE single point of the bicrystal with its guests, in our DFT code (254 atoms): 102 s on one H100.", "RPBE single points of the grains' perfect crystals, in our DFT code (1 atoms): 26 s on one H200.", "r²SCAN single point of the bicrystal, in our DFT code (248 atoms): 186 s on one H200.", "PBEsol single point of the bicrystal, in our DFT code (248 atoms): 91 s on one H200.", "RPBE single point of the bicrystal, in our DFT code (248 atoms): 102 s on one H200.", "r²SCAN transmission in our DFT code, 2 runs (367 to 369 atoms): 638 to 641 s each on one H100.", "PBEsol transmission in our DFT code (369 atoms): 353 s on one H100.", "LAK transmission in our DFT code (369 atoms): 713 s on one H100.", "r²SCAN transmission in our DFT code (366 atoms): 341 s on one H200.", "PBEsol transmission in our DFT code (366 atoms): 330 s on one H200.", "LAK transmission in our DFT code (366 atoms): 398 s on one H200.", "r²SCAN relaxation of the boundary with its guests taken out again, in our DFT code (250 atoms): 25 s on one H100."]}